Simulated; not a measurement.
{"series": "CH2N* → HCN* + H* on CsCl-type RuSi(110)", "what_changes": "the layer that covers the face", "about": "These values are gathered from the members' own records, and the series may have further members that aren't given here. A pair of members is compared in the methods that have both. The methods disagree on it if two put it in opposite orders, each by more than any stated margin, and it's otherwise too close to tell if one is within that margin. Signs are counted likewise. A percentage is null where the mean size is within the margin. Agreement between methods doesn't show that they're right.", "quantities": [{"quantity": "the top above the reactants, in eV", "methods_and_checks": ["Plane-wave PAW DFT. rev-vdW-DF2 made the structures and vibrations, from starts that learned potentials proposed, and r²SCAN+rVV10, optB88-vdW and RPBE are single points on those structures. optB88-vdW is close kin to rev-vdW-DF2, so their agreement shows little. RPBE has no dispersion, so it binds large fragments too weakly, to the slab and to each other. A star marks what is adsorbed. Energies are electronic, with no zero-point energy unless they say so. PET-MAD ran with D3 dispersion. A covered cell keeps its whole layer, and no barrier to getting through that is counted. Against 15 barriers of small molecules on Ru, Rh, Ir and NiAl, derived from measurements (three are those of functionals that match molecular beams, one of them RPBE), the mean absolute error was 0.41 eV (46% of the mean size) in rev-vdW-DF2, 0.50 (55%) in r²SCAN+rVV10, 0.35 (39%) in optB88-vdW and 0.16 (18%) in RPBE. On average rev-vdW-DF2 put the 7 from the gas 0.56 eV (77%) too low, the 5 splittings on the surface 0.29 eV (31%) too low and the 3 recombinations 0.28 eV (22%) too high. In rev-vdW-DF2, 29 differences between them of over 0.2 eV (0.87 on average) were 58% off, and 86% had the right sign. So rev-vdW-DF2 missed our pass mark (0.2 eV and 25%, with differences under 50% off and 85% right in sign). RPBE met it. Trends between faces are barely tested. No measured case had a halogen, a precursor or a large ligand, or was on Mo or a silicide. That check is of clean faces. Among spectators only two values were checked, water's binding among O on Ru and CO's barrier to burning among O on Rh (with 0.44 of a layer, against the measured 0.5), and the mean absolute error was 0.18 eV (20% of the mean size) in rev-vdW-DF2, 0.33 (37%) in r²SCAN+rVV10, 0.18 (21%) in optB88-vdW and 0.27 (30%) in RPBE. These are too few for a pass."], "members": [{"member": "none", "rev-vdW-DF2": 1.48, "r²SCAN+rVV10": 1.56, "optB88-vdW": 1.52, "RPBE": 1.45}, {"member": "Si*, 14 in the cell, or 14.4 a nm²", "note": "Its own record lists doubts.", "rev-vdW-DF2": 1.93, "r²SCAN+rVV10": 2.17, "optB88-vdW": 1.89, "RPBE": 1.98}], "agreement": {"margin": 0.05, "all methods but RPBE": {"on_each_member's_sign": {"agree": 2, "disagree": 0}, "on_each_pair's_order": {"agree": 1, "disagree": 0}}, "all methods": {"on_each_member's_sign": {"agree": 2, "disagree": 0}, "on_each_pair's_order": {"agree": 1, "disagree": 0}}, "r²SCAN+rVV10 against rev-vdW-DF2": {"on_each_member's_sign": {"agree": 2, "disagree": 0}, "on_each_pair's_order": {"agree": 1, "disagree": 0}, "mean_difference": 0.16, "mean_absolute_difference_as_percent_of_the_mean_size": 9.4, "mean_absolute_difference_in_changes_between_members_as_percent_of_their_mean_size": 35.6}, "optB88-vdW against rev-vdW-DF2": {"on_each_member's_sign": {"agree": 2, "disagree": 0}, "on_each_pair's_order": {"agree": 1, "disagree": 0}, "mean_difference": 0.0, "mean_absolute_difference_as_percent_of_the_mean_size": 2.3, "mean_absolute_difference_in_changes_between_members_as_percent_of_their_mean_size": 17.8}, "RPBE against rev-vdW-DF2": {"on_each_member's_sign": {"agree": 2, "disagree": 0}, "on_each_pair's_order": {"agree": 1, "disagree": 0}, "mean_difference": 0.01, "mean_absolute_difference_as_percent_of_the_mean_size": 2.3, "mean_absolute_difference_in_changes_between_members_as_percent_of_their_mean_size": 17.8}}}]}